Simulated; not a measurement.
{"formula": "MoIr5", "space_group": "P-62m", "property": "Mössbauer parameters", "of": {"nucleus": "193Ir"}, "method": {"name": "r²SCAN", "program": "dft", "known_error": "These runs use's own PAW data, which differ from the ground state's."}, "notes": ["Spin–orbit coupling is left out, which can move the gradients at and beside Ir. In our tests it moved some heavy elements' by next to nothing, and Bi's in Bi₂Se₃ by over half.", "The line was fitted to shifts from −2.26 to +0.26 mm/s, so one outside that range may be further off."], "caution": "The crystal's structure or ground state is in some doubt; see the notes after the results.", "structure": {"cell": {"a": 4.766, "c": 4.378}, "sites": [["Mo", "1a", 0, 0, 0], ["Ir", "2c", "1/3", "2/3", 0], ["Ir", "3g", 0.3378, 0, 0.5]], "relaxed_in": "r²SCAN", "starting_structure": "a calculated one from the Alexandria database"}, "values": {"sites": {"Ir1": {"isomer_shift_mm_per_s": 0.33, "quadrupole_splitting_mm_per_s": 1.12, "Vzz_1e21_V_per_m2": 7.28, "asymmetry": 0, "Vzz_axis": "along c"}, "Ir2": {"isomer_shift_mm_per_s": 0.21, "quadrupole_splitting_mm_per_s": -0.96, "Vzz_1e21_V_per_m2": -5.83, "asymmetry": 0.65, "Vzz_axis": "along c"}}, "mean_isomer_shift_mm_per_s": 0.26}, "ground_state": {"method": "r²SCAN", "program": "dft", "energy_above_hull_meV_per_atom": 38, "magnetic_order": "none"}, "notes_on_the_results": {"notes": ["The parameters are for atoms at rest. Velocities are for the γ ray of 73 keV. The splitting has the sign of eQVzz, for the ground level's tabulated quadrupole moment Q of +751 mb (Stone, IAEA, INDC(NDS)-0833, 2021). A site's number counts its element's sites in the structure's order.", "By Löwdin's projections in the DFT code, Ir1's d orbitals hold 7.88 electrons, and dxy + dx²−y² − (dxz + dyz)/2 − dz² is +0.14, with z along the axis of Vzz; Ir2's d orbitals hold 7.85 electrons, and dxy + dx²−y² − (dxz + dyz)/2 − dz² is +0.01, with z along the axis of Vzz. These counts move charge from anions to cations, so they compare only between sites with like neighbours, and to about 0.03 electron. A positive imbalance makes Vzz more positive, but uneven p orbitals, which aren't counted, often outweigh it.", "The isomer shift is against Ir metal, from the density at the nucleus by a straight line that is fitted to the measured shifts of 7 sites. So few sites make the known error itself unsure, and five of them are complex ions, which we calculated in salts of our own choice.", "The remaining notes are on the crystal's structure and ground state.", "Another structure of this formula, one from Alexandria in space group Cmmm, lies 21 meV per atom below the crystal."]}, "run_times": {"this_property": ["r²SCAN single point with electric field gradients (6 atoms, 5,491 k-points): 51 s on 4 vCPUs (Intel Xeon).", "r²SCAN single point with electric field gradients on a coarser k-mesh as a check (6 atoms, 2,940 k-points): 36 s on 4 vCPUs (Intel Xeon).", "r²SCAN single point (6 atoms, 11×11×11 k-mesh): 13 s on 4 vCPUs (AMD EPYC).", "Together these used 6.7 vCPU-minutes."]}}